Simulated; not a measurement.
{"formula": "MgHgS2", "space_group": "Pna2_1", "property": "spontaneous polarisation and its reversal", "method": {"name": "r²SCAN, by the Berry phase along a path from a relaxed non-polar structure, at 0 K", "program": "The DFT code, with our own scripts for that structure, the path, the branch and the barrier", "known_error": "In our tests on 22 ferroelectric phases, the polarisation at 0 K was typically 28% from the one measured at finite temperature and usually too high, by half or more in all five with barriers under 5 meV per atom. At worst it was 6.6 times the measured one in SrBi₂Ta₂O₉ and 3.5 times in Sn₂P₂S₆, or 1.9 and 2.3 times other published values, which we took up only after seeing those misses. No measurement tests the barrier or the field."}, "notes": ["The polarisation is the change from the reference, a non-polar structure halfway to the reversed crystal, on the one branch that the Berry phase follows over 7 points of a path from there to the crystal, which are interpolated and not relaxed. It is the charge that this route carries, and one that moves other atoms, or turns whole molecules, can give another size or the opposite sign.", "The reference was relaxed with its symmetry held, and is given with its own axes, origin and order of sites.", "The shifts of the crystal's sites run from the reference to the crystal, and are measured from the mean of the S atoms.", "The reference is the top of the path. Another route could be easier.", "The ideal field comes from the path's steepest slope of the energy against the polarisation, with the whole crystal turning over at once. Real crystals switch at far lower fields, by moving the walls between domains, if they don't break down first.", "Of six far references that were found, DFT was given only the two that a learned potential, PET-OMat, chose after relaxing each itself. No value here is the potential's.", "References were sought only in the crystal's primitive cell. An antipolar order that needs a larger cell wasn't tried, and could lie far lower, even below the crystal.", "Spin–orbit coupling, which the path leaves out, may narrow the gap along it, and if it closes the gap the polarisation doesn't hold.", "The tests that give the known error had no compound of Hg.", "The remaining notes are on the crystal's structure and ground state.", "The gap in r²SCAN is typically 20 to 30% too narrow, by our tests."], "caution": "Some of these results are doubtful; see the notes after them.", "structure": {"cell": {"a": 7.107, "b": 8.167, "c": 6.687}, "sites": [["Mg", "4a", 0.0837, 0.1247, 0], ["Hg", "4a", 0.0874, 0.624, 0.0017], ["S", "4a", 0.0745, 0.1175, 0.3661], ["S", "4a", 0.0894, 0.6334, 0.3859]], "relaxed_in": "r²SCAN", "starting_structure": "a calculated one from the Alexandria database"}, "values": {"spontaneous_polarisation_μC_per_cm2": 54.7, "switching_barrier_upper_bound_meV_per_atom": 97.2, "polar_well_depth_upper_bound_meV_per_atom": 97.2, "ideal_switching_field_upper_bound_MV_per_cm": 23.0, "its_components_along_the_axes_μC_per_cm2": {"c": 54.7}, "quanta_between_branches_μC_per_cm2": {"c": 27.6}, "shifts_along_the_polarisation_Å": {"Mg": 0.83, "Hg": 0.84, "S1": -0.07, "S2": 0.07}, "reference_band_gap_eV": 1.0, "reference_energy_above_the_crystal_meV_per_atom": 97.2, "reference_structure": {"space_group": "Pnma", "cell": {"a": 7.507, "b": 5.776, "c": 8.625}, "sites": [["Mg", "4c", 0.0862, 0.25, 0.1259], ["Hg", "4c", 0.0787, 0.25, 0.6226], ["S", "4c", 0.4122, 0.25, 0.1337], ["S", "4c", 0.4191, 0.25, 0.6178]]}}, "ground_state": {"method": "r²SCAN", "program": "dft", "energy_above_hull_meV_per_atom": 35, "magnetic_order": "none"}, "notes_on_the_results": {"notes": ["The path has a gap at every point that was calculated.", "The search went on to far references, which take a large shear, or a shift of over 1.2 Å for some atom or 0.56 Å as a root mean square. Their paths' values are printed only for comparison, since a real crystal may well not switch by so long a route.", "A far one, in space group P2/c, lies 170 meV per atom above the crystal. Its unrelaxed path's barrier is 210 meV per atom, and it carries 0.5 μC/cm².", "A far one, in space group C222_1, lies 102 meV per atom above the crystal. Its unrelaxed path's barrier is 273 meV per atom, and it carries 28.1 μC/cm²."]}, "run_times": {"this_property": ["r²SCAN relaxation, 5 runs (16 atoms): from 10 s (54 k-points, 2 steps) to 23 s (36 k-points, 15 steps) on 16 vCPUs (AMD EPYC), summing to 79 s.", "r²SCAN relaxation (16 atoms, 24 k-points, 2 steps): 15 s on 4 vCPUs (AMD EPYC).", "r²SCAN single point, 2 runs (16 atoms): 24 s (120 k-points) and 25 s (90 k-points) on 4 vCPUs (AMD EPYC).", "r²SCAN single point (16 atoms, 120 k-points): 11 s on 16 vCPUs (AMD EPYC).", "r²SCAN single point with band energies, 3 runs (16 atoms): from 11 s (24 k-points, bands at 53 k-points) to 18 s (75 k-points, bands at 70 k-points) on 16 vCPUs (AMD EPYC), summing to 46 s.", "r²SCAN single point with band energies, 5 runs (16 atoms): from 10 s (24 k-points, bands at 8 k-points) to 21 s (75 k-points, bands at 4 k-points) on 4 vCPUs (AMD EPYC), summing to 72 s.", "r²SCAN single point with Berry-phase polarisation, 10 runs (16 atoms): from 28 s to 40 s (both of those: 120 k-points) on 4 vCPUs (AMD EPYC), summing to 5.8 min.", "r²SCAN single point with Berry-phase polarisation, 19 runs (16 atoms): from 8 s (100 k-points) to 18 s (5×5×5 k-mesh) on 16 vCPUs (AMD EPYC), summing to 4.2 min.", "The learned potential PET-OMat, screening of polarisation-switching paths (16 atoms, 6 paths): 39 s on 4 vCPUs (AMD EPYC).", "Together these used 2.3 vCPU-hours."]}}